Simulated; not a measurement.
{"formula": "Ho3TaO7", "space_group": "C222_1", "property": "refractive index and optical absorption", "method": {"name": "r²SCAN by independent particles, moved to HSE06's gap, without excitons, local fields, phonons or spin–orbit coupling", "program": "our DFT code"}, "notes": ["The 4f electrons of Ho are held in the core, so every transition from or to them is missing, and the real crystal can absorb light below these onsets.", "The onsets share the error of HSE06's gap. In our tests on 35 oxides of early transition metals to which it gave over 4 eV, HSE06's gap was always wider than the measured one, mostly an edge of absorption, by 1.0 eV on average.", "Coordinates of k are in the reciprocal axes of the conventional cell.", "The remaining notes are on the crystal's structure and ground state.", "Ho is calculated as trivalent, with its 4f electrons held in the core, so their moment and levels are left out. Its PAW file is pslibrary's, regenerated with an added f projector that was set by agreement with VASP.", "The gap in r²SCAN is usually too narrow, but the 4f levels that are left out, above all Pr's and Tb's, can really lie inside a wide gap, and make the real one narrower still.", "The ground state's values with spin–orbit coupling are our DFT code's without it, plus the changes that VASP finds in r²SCAN, since our DFT code can't add it with our PAW files that hold 4f electrons in the core."], "caution": "Some of these results are doubtful; see the notes after them.", "structure": {"cell": {"a": 7.48, "b": 10.425, "c": 7.38}, "sites": [["Ho", "4a", 0.0354, 0, 0], ["Ho", "8c", 0.2322, 0.2679, 0.759], ["Ta", "4a", 0.5019, 0, 0], ["O", "4b", 0, 0.1292, 0.25], ["O", "4b", 0, 0.5699, 0.25], ["O", "4b", 0, 0.8607, 0.25], ["O", "8c", 0.1797, 0.371, 0.0448], ["O", "8c", 0.2063, 0.377, 0.4757]], "relaxed_in": "r²SCAN", "starting_structure": "a calculated one from the Materials Project"}, "values": {"refractive_index_at_long_wavelengths": 1.99, "electronic_permittivity": 3.95, "refractive_index_at_589_nm": 2.02, "refractive_index_at_589_nm_by_polarisation": {"along a": 2.04, "along b": 2.04, "along c": 1.98}, "birefringence_at_long_wavelengths": 0.055, "birefringence_at_589_nm": 0.061, "abbe_number": 42, "onset_of_direct_absorption_at_1_per_μm_eV": 5.5, "onset_above_band_gap_eV": 0.39, "onset_of_direct_absorption_at_10_per_μm_eV": 6.03, "direct_absorption_at_589_nm_per_μm": 0, "efficiency_of_an_ideal_solar_cell_0.5_μm_thick_by_direct_absorption_percent": 0.0}, "ground_state": {"method": "r²SCAN", "program": "our DFT code", "energy_above_hull_meV_per_atom": 0, "magnetic_order_without_4f_moments": "none"}, "notes_on_the_results": {"notes": ["Every transition is moved up by 1.11 eV, which makes the least direct gap 5.35 eV, as in HSE06. The band gap in HSE06 is 5.11 eV, and without phonons nothing is absorbed between the two.", "The transition across r²SCAN's least direct gap, at the zone-boundary point k = (0, 1, 0), is forbidden or nearly so: its Kane energy 2|p|²/m is under 0.01 eV. The first transition at that point whose mean Kane energy is 1 eV or more lies 1.85 eV higher.", "Some polarisation reaches 1 per μm at 5.47 eV, and at 5.62 eV all of them do, a spread of 0.15 eV. By axis, it is first reached at 5.49 eV along a, 5.62 eV along b and 5.47 eV along c.", "Up to 12 eV, the mean ε₂, smoothed, has peaks of 4.0 at 7.3 eV, 4.6 at 8.3 eV and 5.2 at 10.6 eV.", "Spin–orbit coupling, which is left out, narrows the least direct gap by an estimated 0.10 eV, and may move the onsets by as much."], "on_the_method": {"known_error": "We have no test with 4f electrons held in the core, and in our tests on 54 other crystals with direct gaps over 1.2 eV, it missed the refractive index measured below the gap by 3% on average."}}, "run_times": {"this_property": ["Our DFT code, HSE06 single point with band energies (22 atoms, 3×3×3 k-mesh, bands at 5 k-points): 2.5 min on 16 vCPUs (AMD EPYC).", "Our DFT code, r²SCAN single point with independent-particle optics, 2 runs (22 atoms, 60 k-points): 46 s (1 k-point for the optics, 78 empty bands) and 10 min (104 empty bands) on 4 vCPUs (AMD EPYC).", "Together these used 85 vCPU-minutes."]}}